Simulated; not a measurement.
{"formula": "VCuAu", "space_group": "P4/nmm", "property": "magnetocrystalline anisotropy and orbital moments", "method": {"name": "r²SCAN with spin–orbit coupling, in the projected form, by second variation, summed by tetrahedra", "program": "dft", "known_error": "On 20 ferromagnetic metals in our tests, given their measured structures and orders, it had the measured easy direction for 16 and the anisotropy constant within a factor of two for 10, but another order can reverse its sign. r²SCAN has no unique form for spins that can tilt. On 60 random magnets with small cells, in the DFT code but with smearing, older PAW data and coarser k-meshes, the spin–orbit part in its multicollinear form, which we trust less, differed from the projected form's by a median of 21%, and had the other sign for 6. In the projected form, second variation came within 10% of self-consistent runs for 56 of the 58 of those that had both."}, "notes": ["The anisotropy is for 0 K, and includes the dipolar energy. We haven't tested the orbital moments against measurements."], "caution": "Some of these results are doubtful; see the notes after them.", "structure": {"origin_choice": 2, "cell": {"a": 2.708, "c": 11.702}, "sites": [["V", "2c", 0.25, 0.25, 0.0857], ["Cu", "2c", 0.25, 0.25, 0.4317], ["Au", "2c", 0.25, 0.25, 0.7366]], "relaxed_in": "r²SCAN", "starting_structure": "a calculated one from the Alexandria database"}, "values": {"anisotropy_constant_MJ_per_m3": 0.093, "anisotropy_energy_meV_per_magnetic_atom": 0.025, "easy_axis": "c", "hard_axis": "[1 −1 0]", "direction_is_clear_of_the_k_point_error": true, "orbital_moments_μB": {"spins along c": {"V": -0.01}, "spins along [110]": {"V": -0.016}}}, "ground_state": {"method": "r²SCAN", "program": "dft", "energy_above_hull_meV_per_atom": 80, "magnetic_order": "antiferromagnetic"}, "notes_on_the_results": {"notes": ["In the calculated order, spins are opposed in all of the V–V pairs at 2.71 Å and in half at 2.77 Å. The real crystal's pattern can be another.", "Spin–orbit coupling is added to the collinear state by second variation. In r²SCAN the spin moments within atomic spheres are V ±1.30 μB.", "The easiest direction is c. Spins along [110] cost 0.0248 meV per magnetic atom more, and along [1 −1 0], the hardest, 0.0383. The barrier between the first two is K = 0.093 MJ/m³, to within about 0.028 from the k-points and how they are summed. The order has less symmetry than the crystal, and these directions are for one of its domains.", "In meV per magnetic atom, the energy along [110] less that along c is made of +0.0160 from spin–orbit coupling in second variation with smearing, +0.0030 from removing the smearing and +0.0058 from the dipolar fields between the atoms (without a sample's shape). Half the change in each element's spin–orbit energy is V −0.0474, Cu −0.0014, Au +0.0682. That splits what two elements cause together equally between them, and would add up to the first part if second order were exact.", "Orbital moments are means over a site's atoms, projected on orthogonalised (Löwdin) atomic orbitals, in second variation, and positive where parallel to the atom's spin.", "The elements' parts nearly cancel, so second variation may be far off a self-consistent result.", "The dipolar part is summed over the spin density of the run without spin–orbit coupling. It leaves out each atom's field on itself, taking an atom to be all the points that lie nearest to it. With touching spheres as the atoms, it would be +0.0064 meV per magnetic atom, in place of +0.0058.", "In its projected form, r²SCAN sees the spin density only along the direction that is being tested, so a tilt of the spins away from that direction has no exchange field.", "By the DFT code's own check, second variation's spin–orbit part may be off even in sign, through terms of higher order in the coupling or too coarse a k-mesh.", "The finest k-mesh has 2,304 points. The directions' energies are summed on it by tetrahedra, which have no smearing but converge more slowly with the k-mesh. The density, the spin and orbital moments and the elements' shares have a Gaussian smearing of 0.1 eV. The PAW data and the cutoff, of 495 eV, are the defaults of the DFT code.", "The remaining notes are on the crystal's structure and ground state.", "Only some starts reach its moments, and DFT often gives such a metal moments that the real one lacks, so this one's may not be real.", "In its magnetic order, a distortion strains the crystal by up to 0.5%, which is averaged out in the structure that is given."]}, "run_times": {"this_property": ["r²SCAN single point (12 atoms, 288 k-points, spin-polarised): 34 s on 8 vCPUs (Intel Xeon).", "NumPy and SciPy, dipolar sum over the spin density: 7 s on 8 vCPUs (Intel Xeon).", "r²SCAN single point with force-theorem magnetic anisotropy, continued from the converged state (12 atoms, 288 k-points, 2,304-point k-mesh for the non-self-consistent bands, spin-polarised): 7.6 min on 8 vCPUs (Intel Xeon).", "Together these used 66 vCPU-minutes."]}}